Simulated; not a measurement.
{"formula": "BaAgSF", "space_group": "P4/nmm", "property": "orbital make-up of the electronic states", "method": {"name": "r²SCAN, with Löwdin's projections of the states", "program": "our DFT code", "known_error": "In our tests on 61 crystals, our DFT code and VASP agreed within 0.05 eV on a centre and 1 point on a share nine times in ten, but another choice of orbitals often changes a share by 10 to 60% of itself, and typically moves a centre by 0.1 eV, or by 0.3 for an early metal's d and 0.7 for a metal's p."}, "notes": ["Our DFT code projects the states on free atoms' orbitals, made orthogonal by Löwdin's method, and our own script averages over energy, so counts and shares are approximate.", "A shell's centre is the mean energy of the middle 80% of its filled states, over all its element's atoms, and its marks are the means around their 10% and 90% points. Its count includes its share of the bonds, so a formally empty shell has one too.", "What a shell has below the lowest energy that is counted, as in the 2s bands of N, O and F, is left out, so its count can be short.", "Energies are from the valence-band top, and states are counted down to −12 eV, or −17 for Ba 5p. A shell may have gaps between its marks, so its centre is a mean and needn't be a level. Weight in a distant band can pull a mark far out, and the centre too.", "The shares of the highest filled and the lowest empty state are means over any states that are degenerate with them. Those within 0.3 eV can differ, since a flatter band nearby can outweigh that state.", "The empty d shell of Ba is projected on for the shares, and not for the counts.", "The d shell of Ba is wide enough to take in part of the neighbours' states, so its weight in the filled states can be too high.", "These states are calculated without spin–orbit coupling, which would split Ba 5p.", "The remaining notes are on the crystal's structure and ground state.", "r²SCAN puts Cu's and Ag's filled d levels too high, so such a compound's gap is typically 0.6 to 1.1 eV too narrow, and can close."], "caution": "Some of these results are doubtful; see the notes after them.", "structure": {"origin_choice": 2, "cell": {"a": 4.245, "c": 9.367}, "sites": [["Ag", "2a", 0.75, 0.25, 0], ["Ba", "2c", 0.25, 0.25, 0.3339], ["S", "2c", 0.25, 0.25, 0.8238], ["F", "2b", 0.75, 0.25, 0.5]], "relaxed_in": "r²SCAN", "starting_structure": "a calculated one from the Materials Project"}, "values": {"filled_shells": {"Ag 4d": {"electrons_per_atom": 9.9, "centre_eV": -3.4, "lower_mark_eV": -4.5, "upper_mark_eV": -1.5}, "Ba 5p": {"electrons_per_atom": 6.0, "centre_eV": -12.15, "lower_mark_eV": -12.8, "upper_mark_eV": -10.9}, "S 3p": {"electrons_per_atom": 5.2, "centre_eV": -2.18, "lower_mark_eV": -4.4, "upper_mark_eV": -0.5}, "F 2p": {"electrons_per_atom": 5.7, "centre_eV": -4.69, "lower_mark_eV": -5.1, "upper_mark_eV": -4.2}}, "shares_within_0.3_eV_of_the_valence_band_top_percent": {"S 3p": 69, "Ag 4d": 24, "Ba 5d": 4, "F 2p": 1, "the rest": 2}, "shares_within_0.3_eV_of_the_conduction_band_bottom_percent": {"S 3p": 24, "Ba 5d": 2, "F 2p": 1, "the rest": 73}, "shares_of_the_highest_filled_state_percent": {"S 3p": 72, "Ag 4d": 23, "Ba 5d": 2, "F 2p": 1, "the rest": 2}, "shares_of_the_lowest_empty_state_percent": {"S 3p": 21, "Ba 5d": 1, "the rest": 78}}, "ground_state": {"method": "r²SCAN", "program": "our DFT code", "energy_above_hull_meV_per_atom": 0, "magnetic_order": "none"}, "notes_on_the_results": {"notes": ["The highest energy at which Ba 5p holds most of the states is −11.92 eV, with no empty range between that and the next filled states.", "The rest of the states lies in shells that aren't named, such as most elements' outer s, or in no orbital, as between the atoms. At the conduction-band bottom it is so large that the named shells are a poor description. Most metals' empty p shells aren't projected on, so their neighbours' counts and shares take in part of that weight."]}, "run_times": {"this_property": ["Our DFT code, r²SCAN single point with density of states, 2 runs (8 atoms, 108 k-points, 1,014-point k-mesh for the density of states): 6 to 23 s each on 16 vCPUs.", "Of these, the runs added for the analysis of the shells used 6.1 vCPU-minutes.", "Of these, the runs added for the analysis of the band edges used 96 vCPU-seconds."]}}